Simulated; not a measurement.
{"formula": "Ti3TaO8", "space_group": "P2", "property": "piezoelectric response", "method": {"name": "r²SCAN+U (U = 1.4 eV on Ti), from the Berry phases and stresses of strained cells, the Born charges and the vibrations at Γ, at 0 K", "program": "dft", "known_error": "In our tests of r²SCAN on three crystals like wurtzite, d₃₃ was 2 to 20% from the measured one, and a soft crystal's coefficients, or those whose electrons' and atoms' parts largely cancel, can be much further off; none of those tests was on a magnet."}, "notes": ["The values leave out spin–orbit coupling.", "The remaining notes are on the crystal's structure and ground state.", "r²SCAN+U can choose the wrong magnetic order, or give one to a crystal that really has none.", "A U can give moments to a compound with one d electron that really has none, as it does the metal SrVO₃, and VO₂, whose ions really pair."], "caution": "Some of these results are doubtful; see the notes after them.", "values": {"largest_longitudinal_e_C_per_m2": null, "largest_longitudinal_d_pC_per_N": null, "largest_shear_d_pC_per_N": null, "size_of_hydrostatic_d_pC_per_N": null, "largest_longitudinal_g_mV_m_per_N": null, "largest_thickness_coupling_k2_percent": null, "largest_shear_thickness_coupling_k2_percent": null, "largest_clamped_film_e31f_C_per_m2": null, "largest_harvesting_figure_GPa": null, "e_C_per_m2": null, "d_pC_per_N": null}, "structure": {"cell": {"a": 4.623, "b": 5.563, "c": 5.018, "beta": 89.86}, "sites": [["Ti", "1a", 0, 0, 0], ["Ti", "1b", 0, 0.6707, 0.5], ["Ti", "1c", 0.5, 0.5157, 0], ["Ta", "1d", 0.5, 0.1718, 0.5], ["O", "2e", 0.228, 0.9576, 0.653], ["O", "2e", 0.2316, 0.7202, 0.1723], ["O", "2e", 0.2813, 0.2303, 0.172], ["O", "2e", 0.2695, 0.4651, 0.6709]], "relaxed_in": "r²SCAN+U (U = 1.4 eV on Ti)", "starting_structure": "a guess, made by putting other elements into another crystal's structure, and relaxing or resizing it with learned potentials"}, "ground_state": {"method": "r²SCAN+U", "program": "dft", "energy_above_hull_meV_per_atom": 13, "magnetic_order": "ferromagnetic", "kind_of_order_is_decided_in_this_method": false}, "notes_on_the_results": {"notes": ["No reliable coefficients were found. A vibration at Γ is imaginary, at 405i cm⁻¹, so in r²SCAN+U the crystal would distort, unless zero-point motion or heat holds it. The response to a strain is given only at a minimum. That vibration's kinetic energy is 73% O and 26% Ti. Moving the atoms along the vibration at 405i cm⁻¹ would lower the space group to P1.", "The remaining notes are on the crystal's structure and ground state.", "The magnetic order is undecided, since the lowest states are too close to rank with confidence.", "The gap depends on the order: in r²SCAN+U and on the same k-points, another state, with opposed spins and no net moment, has a gap that is 0.08 eV wider."]}, "run_times": {"this_property": ["r²SCAN+U finite-difference Γ-point phonons with their ground state (12 atoms, 300 k-points, spin-polarised): 27 min on 16 vCPUs (AMD EPYC).", "r²SCAN+U single point with Berry-phase polarisation, 37 runs (12 atoms, 448 k-points, spin-polarised): 51 s to 2.7 min each on 16 vCPUs (AMD EPYC), summing to 71 min.", "HSE06 single point (12 atoms, 72 k-points, spin-polarised): 3.4 min on 16 vCPUs (AMD EPYC).", "HSE06 DFPT permittivity and Born charges with their ground state (12 atoms, 72 k-points, 288-point k-mesh for the field's response in a reduced basis, 8×8×8 k-mesh for the sum of the electric susceptibility, 3×3×3 k-mesh for the exact exchange in that response, spin-polarised): 80 min on 32 vCPUs (AMD EPYC).", "Together these used 70 vCPU-hours."]}}